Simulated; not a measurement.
{"formula": "Nb2O2(SO4)3", "space_group": "Pna2_1", "property": "point defect", "of": {"defect": "W on Nb's site", "site": ["Nb", "4a", 0.0646, 0.1242, 0]}, "method": {"name": "HSE06 supercell at one k-point, with the atoms held where r²SCAN left them after a search in PBEsol, and corrected for its size", "program": "VASP 6.6.1, with our DFT code for the band gap and the permittivities, and pydefect 0.10.1 for the correction"}, "notes": ["Charges from +1 to −1 were calculated, in a supercell of 76 atoms whose images lie 8.7 Å apart. There, at one mean-value k-point, away from Γ, VASP relaxed twelve defect structures with PBEsol, and then, with r²SCAN, the best at each charge that the defect held. A relaxation stops, often at its first step in the second functional, once it is predicted to gain under 4 meV more in the first or 8 meV in the second, and that gain is counted. One that runs out of steps may have up to 50 meV left. The size correction (after Kumagai and Oba) uses a static permittivity of 5.2 to 10.8 by axis. Of two sites it is on the one that is lowest at a charge of +1, by 0.04 eV in PBEsol. Its other charges were started only there, and on another site its levels may differ.", "Spin–orbit coupling is left out, though it is strong in the 5d shell of W, so any level or spin that involves that shell is less sure.", "The remaining notes are on the crystal's structure and ground state.", "In a wide-gap oxide of Ti, V, Nb, Ta, Mo or W, the gap in r²SCAN is typically 0 to 15% below the measured edge of absorption, by our tests."], "caution": "Some of these results are doubtful; see the notes after them.", "values": {"stable_charges": null, "transition_levels": null}, "structure": {"cell": {"a": 9.964, "b": 11.889, "c": 8.686}, "sites": [["Nb", "4a", 0.0646, 0.1242, 0], ["Nb", "4a", 0.1193, 0.6205, 0.0459], ["S", "4a", 0.0542, 0.1392, 0.4323], ["S", "4a", 0.1675, 0.496, 0.6546], ["S", "4a", 0.2413, 0.3562, 0.1101], ["O", "4a", 0.0074, 0.0389, 0.5185], ["O", "4a", 0.0386, 0.7667, 0.9661], ["O", "4a", 0.0533, 0.4615, 0.5463], ["O", "4a", 0.0581, 0.1161, 0.2694], ["O", "4a", 0.0691, 0.1312, 0.8069], ["O", "4a", 0.1141, 0.5739, 0.7689], ["O", "4a", 0.1234, 0.6497, 0.2348], ["O", "4a", 0.1282, 0.8218, 0.5386], ["O", "4a", 0.137, 0.281, 0.0421], ["O", "4a", 0.1869, 0.1733, 0.4917], ["O", "4a", 0.2121, 0.4693, 0.0445], ["O", "4a", 0.2368, 0.3996, 0.7109], ["O", "4a", 0.2425, 0.3546, 0.2736], ["O", "4a", 0.2459, 0.0627, 0.0427]], "relaxed_in": "r²SCAN", "starting_structure": "a measured one from the Crystallography Open Database"}, "ground_state": {"method": "r²SCAN", "program": "our DFT code", "energy_above_hull_meV_per_atom": 0, "magnetic_order": "none"}, "notes_on_the_results": {"notes": ["VASP then ran HSE06 on three of the defect's structures and on the perfect cell, with the atoms held. Those are the states that were stable in r²SCAN or might become so, with any other spin that lay lowest in PBEsol but that neither of the two could hold, and the hybrid hasn't tested any other charge. The valence-band top is the perfect cell's highest level, moved by r²SCAN's step from its k-point to the true top, and the gap of 4.7 eV is HSE06's by our DFT code.", "Its levels in HSE06 aren't settled, since not every run finished soundly.", "Counting from the valence-band top, the study from r²SCAN's energies, in the same gap, has (+1/0) at 2.94 eV; (0/−1) at 4.70 eV.", "These further numbers aren't settled. By HSE06's own states, at +1 and 0, (+1/0) lies 2.07 eV below the conduction-band bottom."], "on_the_method": {"known_error": "Twenty donors' levels were 0.13 eV from measured ones on average, but the eight deeper than 0.1 eV were 0.3 off and the worst 1.2."}}, "run_times": {"this_property": ["Our DFT code, r²SCAN single point (76 atoms, 12 k-points): 90 s on 4 vCPUs (Intel Xeon Platinum 8124M).", "Our DFT code, HSE06 single point with band energies (76 atoms, 4 k-points, bands at 3 k-points): 6.2 min on 32 vCPUs (Intel Xeon).", "Our DFT code, r²SCAN single point with band energies (76 atoms, 24 k-points, bands at 4 k-points): 94 s on 4 vCPUs (Intel Xeon 6975P-C).", "Our DFT code, r²SCAN DFPT Γ-point phonons, permittivity and Born charges with their ground state (76 atoms, 12 k-points, further k-points of its own for the field's response): 11 min on 16 vCPUs (Intel Xeon 6975P-C).", "pydefect, finite-size charge corrections, 12 runs: 2 to 4 s each on 4 vCPUs, summing to 31 s.", "Its runs, timed or not, include those on the perfect crystal, and the semilocal search for the defect's structures."]}}